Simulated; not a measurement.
{"formula": "Bi2TeS2", "space_group": "R3m", "property": "effective masses", "method": {"name": "HSE06 with spin–orbit coupling and without phonons, as the bare bands' conductivity masses, averaged over each edge's carriers at 300 K", "program": "dft"}, "notes": ["The remaining notes are on the crystal's structure and ground state.", "The ground state's two gaps alone don't show whether spin–orbit coupling has inverted the bands.", "Without spin–orbit coupling, the gap in r²SCAN+rVV10 of a compound of Pb, Bi or Po can be far wider than the real one, as it is in PbTe and Bi₂Te₃.", "With spin–orbit coupling a gap in r²SCAN+rVV10 is usually too narrow, unless the bands are inverted, so it needn't be nearer the real one than the gap without."], "caution": "Some of these results are doubtful; see the notes after them.", "values": {"electron_mass_mₑ": 0.22, "electron_mass_in_the_lightest_direction_mₑ": 0.18, "electron_mass_in_the_heaviest_direction_mₑ": 0.52, "electron_density_of_states_mass_mₑ": 0.28, "effective_density_of_conduction_states_at_300_K_per_cm3": 3.7e+18, "hole_mass_mₑ": 0.58, "hole_mass_in_the_lightest_direction_mₑ": 0.48, "hole_mass_in_the_heaviest_direction_mₑ": 1.0, "hole_density_of_states_mass_mₑ": 0.53, "effective_density_of_valence_states_at_300_K_per_cm3": 9.6e+18}, "structure": {"cell": {"a": 4.135, "c": 29.172}, "sites": [["Bi", "3a", 0, 0, 0], ["Bi", "3a", 0, 0, 0.2097], ["Te", "3a", 0, 0, 0.3957], ["S", "3a", 0, 0, 0.6035], ["S", "3a", 0, 0, 0.829]], "relaxed_in": "r²SCAN+rVV10", "starting_structure": "a calculated one, made by putting other elements into a structure from the Materials Project or the Crystallography Open Database and relaxing it with the learned potential PET-OMat"}, "ground_state": {"method": "r²SCAN+rVV10", "program": "dft", "energy_above_hull_meV_per_atom": 21, "magnetic_order": "none"}, "notes_on_the_results": {"notes": ["Electrons at 300 K, from the DFT code's levels in HSE06, with spin–orbit coupling. The sums are on a k-mesh of 212,064 points, which is filled where there are carriers. HSE06's levels were found at 303 distinct points, and give a gap of 0.31 eV. The electrons lie in one valley at Γ.", "Over all their valleys, the conductivity mass is 0.18 mₑ in the ab plane and 0.52 along c, with a harmonic mean of 0.22. The density-of-states mass is 0.28 mₑ, and so the complexity factor is 1.4, which is that mass over the conductivity mass's harmonic mean in all three directions, both unrounded, to the power 3/2. Among the calculated states within 0.1 eV of the edge, the next band lies at least 1.01 eV higher at the same wavevector.", "By our limits, HSE06 was made self-consistent on a thinned k-mesh here. In our tests such a mesh left light masses up to 7% off where the direct gap was under 0.8 eV.", "The edge itself lies off its valley's centre, 0.06 eV nearer the gap, where the first two levels part. The distance to the next band is taken from their mean.", "The least direct gap is only 0.31 eV. Light masses often go nearly as that gap, and then share HSE06's error in it. Their mean at 300 K can be well above the mass at the edge itself.", "Holes at 300 K, from the DFT code's levels in HSE06, with spin–orbit coupling. The sums are on a k-mesh of 10,800 points, which is filled where there are carriers. HSE06's levels were found at 59 distinct points, and give a gap of 0.32 eV. The holes lie in one valley at Γ.", "Over all their valleys, the conductivity mass is 0.48 mₑ in the ab plane and 1.03 along c, with a harmonic mean of 0.58. The density-of-states mass is 0.53 mₑ, and so the complexity factor is 0.9, which is that mass over the conductivity mass's harmonic mean in all three directions, both unrounded, to the power 3/2. Among the calculated states within 0.1 eV of the edge, the next band lies at least 0.20 eV lower at the same wavevector.", "The sums are corrected by the error that their k-mesh leaves in r²SCAN, which changes the mean mass by 12%.", "The edge itself lies off its valley's centre, 0.03 eV nearer the gap, where the first two levels part. The distance to the next band is taken from their mean.", "The least direct gap is only 0.32 eV. Light masses often go nearly as that gap, and then share HSE06's error in it. Their mean at 300 K can be well above the mass at the edge itself."], "on_the_method": {"known_error": "We have no test on so narrow a gap, and in our tests on 15 crystals without moments and with gaps over 1 eV, HSE06's electron masses were typically 10% from the measured ones, while holes' are less sure."}}, "run_times": {"this_property": ["HSE06 single point with band energies (5 atoms, 121 k-points, bands at 4 k-points): 77 s on 16 vCPUs (AMD EPYC).", "r²SCAN single point with band energies, 2 runs (5 atoms, 49 k-points, bands at 76 k-points): 15 to 16 s each on 4 vCPUs (Intel Xeon).", "r²SCAN+SOC single point with band energies, 10 runs (5 atoms, 49 k-points): from 8 s (bands at 57 k-points) to 32 s (bands at 87 k-points) on 16 vCPUs, summing to 3.2 min.", "r²SCAN+SOC single point with band energies, 13 runs (5 atoms, 49 k-points): from 8 s (bands at 1 k-point) to 26 s (bands at 29 k-points) on 4 vCPUs (AMD EPYC), summing to 2.9 min.", "HSE06+SOC single point with band energies, 18 runs (5 atoms, 50 k-points): from 50 s (bands at 1 k-point) to 9.1 min (bands at 28 k-points) on 16 vCPUs (AMD EPYC), summing to 95 min.", "Together these used 27 vCPU-hours."]}}